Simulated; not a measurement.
{"formula": "Au7ZnAl2", "space_group": "I4/mmm", "property": "Mössbauer parameters", "of": {"nucleus": "197Au"}, "method": {"name": "r²SCAN", "program": "dft", "known_error": "Those of linear gold(I) were 11 to 38% too small, and those of square-planar gold(III) up to 1.9 mm/s off, most of all where the measured one is near zero."}, "notes": ["Spin–orbit coupling is left out, which can move the gradients at and beside Au. In our tests it moved some heavy elements' by next to nothing, and Bi's in Bi₂Se₃ by over half.", "The line was fitted to shifts from −1.47 to +2.45 mm/s, so one outside that range may be further off."], "structure": {"cell": {"a": 4.289, "c": 19.25}, "sites": [["Au", "2a", 0, 0, 0], ["Au", "4d", 0, 0.5, 0.25], ["Au", "8g", 0, 0.5, 0.0969], ["Zn", "2b", 0, 0, 0.5], ["Al", "4e", 0, 0, 0.1725]], "relaxed_in": "r²SCAN", "starting_structure": "a calculated one from the Alexandria database"}, "values": {"sites": {"Au1": {"isomer_shift_mm_per_s": null, "quadrupole_splitting_mm_per_s": -0.68, "Vzz_1e21_V_per_m2": -6.41, "asymmetry": 0, "Vzz_axis": "along c"}, "Au2": {"isomer_shift_mm_per_s": null, "quadrupole_splitting_mm_per_s": -0.74, "Vzz_1e21_V_per_m2": -6.95, "asymmetry": 0, "Vzz_axis": "along c"}, "Au3": {"isomer_shift_mm_per_s": null, "quadrupole_splitting_mm_per_s": 0.93, "Vzz_1e21_V_per_m2": 8.4, "asymmetry": 0.5, "Vzz_axis": "at right angles to c"}}}, "ground_state": {"method": "r²SCAN", "program": "dft", "energy_above_hull_meV_per_atom": 21, "magnetic_order": "none"}, "notes_on_the_results": {"notes": ["The parameters are for atoms at rest. Velocities are for the γ ray of 77.3 keV. The splitting has the sign of eQVzz, for the ground level's tabulated quadrupole moment Q of +547 mb (Stone, IAEA, INDC(NDS)-0833, 2021). A site's number counts its element's sites in the structure's order.", "At Au1 the isomer shift comes out as +0.19 mm/s.", "At Au2 the isomer shift comes out as +3.26 mm/s.", "At Au3 the isomer shift comes out as +2.06 mm/s.", "By Löwdin's projections in the DFT code, Au1's d orbitals hold 9.75 electrons, and dxy + dx²−y² − (dxz + dyz)/2 − dz² is +0.03, with z along the axis of Vzz; Au2's d orbitals hold 9.65 electrons, and dxy + dx²−y² − (dxz + dyz)/2 − dz² is +0.01, with z along the axis of Vzz; Au3's d orbitals hold 9.72 electrons, and dxy + dx²−y² − (dxz + dyz)/2 − dz² is −0.07, with z along the axis of Vzz. These counts move charge from anions to cations, so they compare only between sites with like neighbours, and to about 0.03 electron. A positive imbalance makes Vzz more positive, but uneven p orbitals, which aren't counted, often outweigh it.", "The isomer shift is against a source in Pt, from the density at the nucleus by a straight line that is fitted to the measured shifts of 12 sites. It misses those by nearly a fifth of their range, so the shift isn't given as a value."]}, "run_times": {"this_property": ["r²SCAN single point with electric field gradients (10 atoms, 2,352 k-points): 2.3 min on 4 vCPUs (Intel Xeon).", "r²SCAN single point with electric field gradients on a coarser k-mesh as a check (10 atoms, 1,125 k-points): 25 s on 4 vCPUs (Intel Xeon).", "r²SCAN single point (10 atoms, 512 k-points): 26 s on 4 vCPUs (AMD EPYC).", "Together these used 12 vCPU-minutes."]}}